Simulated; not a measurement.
{"defect": "C in place of Si", "place": "5.6 Å into the amorphous SiO₂ from interface 2, the C face, (000-1), of 4H-SiC under nitrided SiO₂", "stack": "nitrided SiO₂ on the polar faces of 4H-SiC", "series": ["C on the Si site of amorphous SiO₂ in a stack of nitrided SiO₂ on the polar faces of 4H-SiC, by its depth at interface 2, the C face, (000-1), of 4H-SiC under nitrided SiO₂"], "model": "The clean cell has 283 atoms and is 11.1 × 11.1 Å in the plane. It repeats 15 Å of 4H-SiC and 12 Å of amorphous SiO₂, with no vacuum. In the plane the 4H-SiC has r²SCAN's lattice constant (a = 3.078 Å). The film is one small, fully bonded network of about 2.3 g/cm³, which stands in for the glass. It has five N atoms near interface 1, but its band edges and permittivity are taken as the pure oxide's. Interface 1 has six Si–O and five Si–N bonds to the film, with one C adatom on three Si. Interface 2 has three C–Si and three C–O bonds to the film, with eight threefold N atoms in place of C. The cell is one of 48 networks that were annealed by switching bonds under a model of springs, with three H atoms on chosen sorts of site. The learned potential PET-MAD relaxed the lowest, and r²SCAN chose among eight for a low energy, a clean gap, a small field in the channel and a usual density. The cell was aged until 47 anneals and pushes with PET-MAD proposed nothing that r²SCAN put 0.01 eV lower. r²SCAN then relaxed its atoms and its period. A real interface has many local structures, and this is only one.", "method": "Plane-wave PAW DFT in our DFT code, with waves that fade out about a cutoff of 510 eV and end at 561, the one k-point (¼, ¼, ¼) and 0.01 eV of Gaussian smearing. The meta-GGA r²SCAN and the screened hybrid HSE06 each relaxed all the atoms, at a fixed lattice. The learned potential PET-MAD, which knows no charge, relaxed 48 starts near this site and proposed 15 forms. Rough neutral single points, and then the relaxed states' orbitals, suggested which charges could be stable with the Fermi level between about -1.6 and 4.7 eV on HSE06's scale below. No charge past ±4 was tried, nor past ±2 in a cell that differs from the clean one only by an O atom or an added H. r²SCAN relaxed the likeliest forms, and some that were built by rule, with the charge +4, +3, +2, +1, 0 or −1. In each charge that it held, it also relaxed any new form among the lowest two that another learned potential found from those forms and 32 or more distortions. That search had two rounds, whose starts and forms are counted together, repeats included. The second had more and other distortions, and handed up to twice as many forms to r²SCAN. HSE06 relaxed the lowest of them and further starts, with the charge 0 or −1. Each charge's lowest state was then solved again, in every functional, with a free spin and a search for lower electronic states. A charge counts only if it stays at the defect. Its periodic images are removed by this study's own solution of Komsa and Pasquarello's model, with a Gaussian charge and a fitted dipole between layers of calculated permittivity, lined up at the far atoms. As a check, HSE06 relaxed each state again in a cell of twice the area, without that search. A layer's band edges are calculated apart, in the same functional on a k-mesh, and lined up by the potential at its inner atoms. They are the bulk material's, and lack a thin layer's confinement, though a monolayer's are those of the lone sheet. A crystal's have r²SCAN's shift from spin–orbit coupling, which nothing else has, and a glass's lie in the tails of its bands. No energy has vibrations or temperature.", "known_errors": "Against 10 measured levels of dangling bonds at Si and SiC under SiO₂, HSE06 was 0.58 eV off on average (28% of the gap). That failed our check, as it did no better between like cases than predicting no change. On Si its +1/0 levels were on average 0.31 eV too low (28%), and its 0/−1 levels 0.13 eV too high (12%). On SiC those of a C adatom over a second-layer C, which may not be the measured centre, were 2.01 eV too high (62%). On the hollow site, which was tried afterwards, its +1/0 level was 0.43 eV too low (13%), and its 0/−1 level 0.92 eV too high (28%). Against 46 measured levels of main-group defects in bulk crystals, placed in the middle of such stacks' channels, HSE06 gave a value for 43, and was 0.13 eV off on average (7% of the gap). That missed our marks, but beat predicting no change between like cases. Against 24 measured levels of transition metals placed likewise, HSE06 was 0.18 eV off on average (13% of the gap). That passed our check. Against 9 measured levels in insulators, which are less surely assigned, HSE06 gave a value for 7, and was 0.54 eV off on average (8% of the insulator's calculated gap), mostly too low. That missed our marks, but beat predicting no change between like cases. Against 36 measured valence offsets at insulators, HSE06 was 0.73 eV off on average (36% of their size), mostly too low. That missed our marks, but beat predicting no change between like cases. HSE06's isotropic hyperfine couplings were a median of 22% from 9 measured ones. That missed our marks, but beat predicting no change between like cases. A 4×4 k-mesh moved r²SCAN's formation energies of seven defects by up to 0.03 eV (about 1%) in a stack on Si that is 12 Å wide, and a Si vacancy's by 0.18 eV (about 5%) in one of 11 Å. The search for forms had one round unless the method says two, and it can miss a lower one, above all in a glass. After one round, a harder search put some charge over 0.1 eV lower in r²SCAN in 18 of 70 random defects, by 0.55 eV on average (19% of those formation energies) and up to 1.3. After two, a third round did so in 8 of 50 others, by 0.47 eV on average (23% of those formation energies) and up to 1.0. A state with fewer than two unpaired electrons had our DFT code's light search for lower electronic states, and its standard one lowered none of 180 such states. In 139 defects, VASP's r²SCAN levels on the same structures differed by 0.02 eV on average (0.8% of the first layer's HSE06 gap).", "notes": ["None of the other charges that were tried gave HSE06 a deep level in that range. This cell can't show a shallow level.", "The defect may have further levels in its own layer's wider gap, since a charge whose orbital lies in the bands of 4H-SiC can't be kept on it here."], "conventions": "Edges, levels and orbitals count from each functional's own valence edge of 4H-SiC, where that layer comes nearest to the defect. A formation energy has the Fermi level there, and exchanges atoms with graphite and Si. A solid element has its r²SCAN structure, a dense k-mesh, and no spin unless it's Cr, Mn, Fe, Co or Ni. Atoms keep their numbers in the clean stack. The near atoms' places count from the defect's centre, with z across the layers. Each is at its periodic image nearest that, so a bond may cross the cell's edge. An IAO charge is an atom's charge in our DFT code's intrinsic atomic orbitals.", "the_site_in_the_clean_stack_in_HSE06": {"atoms": [{"atom": "Si212", "bonds_angstrom": ["O 1.622", "O 1.625", "O 1.626", "O 1.627"], "bond_angles_degrees": [104.0, 108.7, 108.9, 110.1, 110.7, 114.2], "iao_charge": 1.84}]}, "band_edges_eV": {"HSE06": {"4H-SiC": {"valence": 0.0, "conduction": 3.13}, "amorphous SiO₂": {"valence": -2.32, "conduction": 5.15}}, "HISS": {"4H-SiC": {"valence": 0.0, "conduction": 3.67}, "amorphous SiO₂": {"valence": -2.69, "conduction": 5.85}}, "TASK": {"4H-SiC": {"valence": 0.0, "conduction": 2.96}, "amorphous SiO₂": {"valence": -2.13, "conduction": 6.37}}, "r²SCAN": {"4H-SiC": {"valence": 0.0, "conduction": 2.6}, "amorphous SiO₂": {"valence": -1.89, "conduction": 4.47}}, "G₀W₀ from HSE06, in the bulk crystal, on HSE06's scale, with no like correction to the defect's levels": {"known_error": "G₀W₀'s edges aren't shown to be better than the hybrids'. It has no vertex terms or vibrations, its gap of Si is 1.41 eV, or 26% over the 1.12 measured at room temperature, and a start from r²SCAN made seven crystals' gaps 6 to 15% narrower.", "4H-SiC": {"valence": -0.68, "conduction": 3.01}}}, "lowest held charges as the Fermi level rises through the gap of 4H-SiC": {"HSE06": ["0"], "HISS": ["0"], "TASK": ["0"], "r²SCAN": ["0"]}, "charge_states": [{"charge": "0", "formation_energy_eV": {"HSE06": 6.97, "HISS": 7.38, "r²SCAN": 7.28}, "in_HSE06": {"net_spin_moment_mu_B": 0, "atoms": [{"atom": "C284", "bonds_angstrom": {"O227": 1.384, "O259": 1.389, "O240": 1.395, "O260": 1.406}, "bond_angles_degrees": [106.5, 107.9, 109.3, 109.5, 111.1, 112.4], "iao_charge": 0.81}], "new_bonds_angstrom": {"O227–C284": 1.38, "O240–C284": 1.4, "O259–C284": 1.39, "O260–C284": 1.41}, "largest_move_of_a_host_atom_angstrom": {"within 5 Å": 0.36, "beyond": 0.24}, "included_correction_for_periodic_images_eV": 0.0, "near_atoms_angstrom": {"C284": [0.0, 0.0, 0.0], "O227": [-1.1, 0.64, 0.55], "O259": [0.65, -0.72, 0.99], "O240": [0.89, 0.95, -0.49], "O260": [-0.48, -0.82, -1.03], "Si216": [-2.58, -0.09, 0.48], "Si215": [0.88, 2.62, -0.51], "Si200": [1.02, -2.2, 1.57], "Si201": [-0.24, -2.17, -1.93], "O276": [-2.33, -1.63, 0.92], "O258": [1.19, -2.73, -1.49], "O239": [-3.19, 0.13, -1.0], "O247": [-0.44, 3.09, -1.31], "O265": [0.18, -3.32, 0.79], "O244": [0.73, 3.2, 0.98], "O229": [2.6, -2.4, 1.43], "O266": [-0.02, -1.7, -3.45]}}, "change of HSE06's formation energy in a cell of twice the area, eV": -0.02, "higher_forms_without_the_electronic_search": {"r²SCAN": [{"eV_higher": 0.2, "net_spin_moment_mu_B": 0, "new_bonds_angstrom": {"Si216–O260": 1.8, "O227–C284": 1.27, "O240–C284": 1.3, "O259–C284": 1.29}}, {"eV_higher": 1.0, "net_spin_moment_mu_B": 0, "new_bonds_angstrom": {"Si202–O259": 1.9, "O227–C284": 1.28, "O240–C284": 1.29, "O260–C284": 1.28}}]}}], "to_add_to_HSE06's_formation_energies_eV": {"with C from 4H-SiC that is in equilibrium with the element Si": 0.55, "with Si from amorphous SiO₂ that is in equilibrium with the element O": -8.58}, "charges_tried_and_not_held": {"HSE06": {"−1": "an electron lay in the stack's own empty states, wholly or in part"}, "r²SCAN": {"+4": "a hole lay in the stack's own filled states, wholly or in part", "+3": "a hole lay in the stack's own filled states, wholly or in part", "+2": "a hole lay in the stack's own filled states, wholly or in part", "+1": "a hole lay in the stack's own filled states, wholly or in part", "−1": "an electron lay in the stack's own empty states, wholly or in part"}}, "agreement_of_the_functionals": {"formation_energies_of_one_sign": "1 of 1"}, "run_times": ["r²SCAN relaxation in our DFT code, 21 runs (283 atoms): 42 to 833 s each on 16 vCPUs (AMD EPYC, AMD EPYC 9755, Intel Xeon, Intel Xeon 6975P-C).", "search of the defect's forms with the learned potential PET-MAD, 2 runs (283 atoms): 483 to 983 s each on 16 vCPUs (AMD EPYC).", "r²SCAN single point with a search for lower states in our DFT code, 2 runs (283 atoms): 96 to 265 s each on 16 vCPUs (AMD EPYC, AMD EPYC 9755).", "r²SCAN rough single points on the proposed forms in our DFT code, 4 runs (283 atoms): 82 to 227 s each on 16 vCPUs (AMD EPYC, AMD EPYC 9755, Intel Xeon).", "relaxations with a learned potential, and not DFT, 2 runs (283 atoms): 9 to 14 s each on one shared H100.", "HSE06 relaxation in our DFT code, 2 runs (283 atoms): 272 to 277 s each on 16 vCPUs (AMD EPYC).", "HSE06 single point with a search for lower states in our DFT code, 2 runs (283 atoms): 31 to 34 s each on one H100.", "HSE06 relaxation in our DFT code, 2 runs (283 to 566 atoms): 30 to 35 s each on one H100.", "HISS single point with a search for lower states in our DFT code (283 atoms): 48 s on one H100.", "HISS single point with a search for lower states in our DFT code (283 atoms): 56 s on one H200.", "TASK single point with a search for lower states in our DFT code (283 atoms): 14 s on one H100.", "TASK single point with a search for lower states in our DFT code (283 atoms): 86 s on 16 vCPUs (AMD EPYC).", "HSE06 relaxation in our DFT code (566 atoms): 36 s on one H200."]}